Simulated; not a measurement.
{"formula": "Rb2TbBiSe4", "space_group": "P2/m", "property": "band gap", "method": {"name": "HSE06, without phonons or spin–orbit coupling", "program": "our DFT code", "known_error": "In our tests on 56 compounds of Tl, Pb or Bi, HSE06 without spin–orbit coupling missed the measured gap by 0.5 eV on average, and was usually too wide."}, "notes": ["Spin–orbit coupling, which is left out, may narrow this gap.", "In our tests on 266 insulators with bismuth, it took 0.45 eV off the gap in the median, and up to 1.7.", "Real 4f levels can lie within the gap, and absorb light below it.", "The gap with spin–orbit coupling isn't calculated, since our PAW files with 4f electrons in the core are only scalar-relativistic.", "Coordinates of k are in the reciprocal axes of the conventional cell.", "The remaining notes are on the crystal's structure and ground state.", "Tb is calculated as trivalent, with its 4f electrons held in the core, so their moment and levels are left out. Its PAW file is pslibrary's, regenerated with an added f projector that was set by agreement with VASP."], "values": {"band_gap_eV": 2.43, "gap_type": "indirect", "valence_top_at": "zone-boundary point k = (0, 0.5, 0.5)", "conduction_bottom_at": "zone-boundary point k = (0, 0, 0.5)", "least_direct_gap_eV": 2.56, "least_direct_gap_at": "zone-boundary point k = (0.5, 0, 0)", "band_gap_with_spin_orbit_eV": null}, "structure": {"cell": {"a": 7.394, "b": 4.243, "c": 8.263, "beta": 107.12}, "sites": [["Rb", "1a", 0, 0, 0], ["Rb", "1e", 0.5, 0.5, 0], ["Tb", "1f", 0, 0.5, 0.5], ["Bi", "1g", 0.5, 0, 0.5], ["Se", "2m", 0.2275, 0, 0.6994], ["Se", "2n", 0.2595, 0.5, 0.2972]], "relaxed_in": "r²SCAN+rVV10", "starting_structure": "a calculated one from the Alexandria database"}, "ground_state": {"method": "r²SCAN+rVV10", "program": "our DFT code", "energy_above_hull_meV_per_atom": 0, "band_gap_eV": 2.15, "magnetic_order_without_4f_moments": "none"}, "run_times": {"this_property": ["Our DFT code, HSE06 single point with band energies (8 atoms, 48 k-points, bands at 6 k-points): 2.1 min on 16 vCPUs (Intel Xeon)."]}}